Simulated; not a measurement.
{"property": "capture of carriers at a defect's level", "host": "Hf₀.₅Zr₀.₅O₂ in hafnia's polar orthorhombic form, with Hf and Zr in alternate (001) planes", "formula": "HfZrO4", "space_group": "Pc", "defect": "Sr on a site of Hf next to Sr on a site of Hf", "symbol": "Sr_Hf–Sr_Hf", "level": "(-2/-3)", "series": ["Capture at the levels of Sr_Hf–Sr_Hf in Hf₀.₅Zr₀.₅O₂ in hafnia's polar orthorhombic form, with Hf and Zr in alternate (001) planes", "Capture at the (-2/-3) level of Sr_Hf in Hf₀.₅Zr₀.₅O₂ in hafnia's polar orthorhombic form, with Hf and Zr in alternate (001) planes, alone and with a neighbouring defect"], "method": "Every value is calculated by DFT, and not measured, in our plane-wave PAW DFT code. Each is under its method's name: the screened hybrid HSE06; DD-r²SCAN, which is r²SCAN with a share of 1/ε∞ = 0.205 of unscreened exact exchange; the middle-range hybrid HISS; or plain r²SCAN, whose gap is too narrow. The cell has 144 sites, on r²SCAN's lattice, with one mean-value k-point and smooth cutoffs centred on 510 eV (HSE06 and HISS) and 540 eV (DD-r²SCAN and r²SCAN). Each charge's start came from a search of many sites, shapes and spins in r²SCAN and HSE06, on an earlier build. HSE06 relaxed those starts. To find two states that a downhill path joins, one charge's structure is then given the other charge and relaxed. Each method relaxed both states at those spins, and followed each along the line through the minima, with closed shells kept unpolarised. Lower electronic states were searched for at both minima's structures, and not at the other points. The points take a looser SCF tolerance than the default, which moved a test's energy by under 0.2 meV. Where the carrier leaves its orbital on the defect, the difference of the two curves is extended as a straight line. Levels have Kumagai and Oba's correction (Phys. Rev. B 89, 195205), and count from that method's own band edges. The ions beyond the cell are added, as a second vibration that a point charge displaces, to the relaxation energies, Huang–Rhys factors, light, barriers and cross-sections. Cross-sections follow Alkauskas, Yan and Van de Walle (Phys. Rev. B 90, 075202), on each method's anharmonic curves. All take HSE06's electron–phonon coupling with the bands within 26 meV of the edge, uncorrected for the cell's charge, and a point charge's Sommerfeld factor at HSE06's harmonic mean mass. That analysis is by our own code. There is no spin–orbit coupling, dispersion term, vibrational entropy or narrowing of the gap by vibrations.", "lab_check": {"result": "This kind missed most of the marks that were set before it was compared with measurements. Only its levels passed. The figures are HSE06's, mostly for Si, Ge and GaN, and no gate oxide or silicon nitride was checked.", "levels": "Passed in HSE06 and DD-r²SCAN, and missed in the other two. 55 of 57 were found, and missed by 0.13 eV on average (10% of the gap), and by up to 0.67. DD-r²SCAN's missed by 0.13, HISS's by 0.18 and r²SCAN's by 0.28. Differences within a host missed by 0.14 eV, which is 90% of their mean size, though those over 0.2 eV had the right sign in 93% of pairs. The only three in oxides (Ga₂O₃ and ZnO) were all about 0.4 eV too shallow (34 to 71% of their depth). HSE06's gaps of GaN and AlN are 8% too narrow, and the other hybrids' 5 to 16% too wide. Oxides' gaps may be further off.", "relaxation_energies": "Missed. 20 were too large by 0.17 eV on average (53% of the measured mean), as an offset and not a factor, and the other hybrids' were larger still. In GaN about 0.07 eV of that comes from how the measured ones are defined. Changes within a host were good to 28%, and those over 0.1 eV had the right sign in 96% of pairs. Ten phonon energies were 37% too low, largely as they leave out the ions beyond the cell.", "light": "Missed. All 16 energies were too low, by 0.45 eV on average (17%; DD-r²SCAN's missed by 12% and HISS's by 11%) and by up to 1.3 in ZnO, though changes over 0.2 eV within a host all had the right sign. Ten widths in GaN were within 11% on average, but their order was unreliable.", "cross_sections": "Missed badly. 30 of 44 got a value. The 16 that release under three times their relaxation energy were off by a median factor of 10, and by up to 10⁵. The other 14 were off by a median factor of about 6,000, and by up to 10¹⁰ or more, nearly all too low, as were all 7 at attractive centres.", "barriers": "Missed. The cross-sections' own had a value for only 11, which missed by 0.02 eV on average, or as much as their size. Of the 16 classical barriers on the curves, 8 were under 0.1 eV, and the rest were 0.12 to 2.3 eV. So a high barrier or a small cross-section here doesn't show that the real capture is slow."}, "known_error": "A random sample, of 69 levels of 25 defects, was repeated in HSE06 in a cell about twice as large, at one k-point. In gaps over 2 eV the levels moved by 0.3% of the gap on average, the relaxation energies by 1.5% of their mean and the barriers by 5% of theirs. In narrower gaps those were 1.3%, 7% and 27%, the last mostly in a few cases. Cross-sections typically moved under twofold, but at worst by over 10⁵ (in Ge). By the later, fuller set of those repeats, about one in nine distances between the minima, and one in seven Huang–Rhys factors, moved by 10% or more. Searching 26 crossings in all coordinates changed their barriers by about 20% of their mean, and lowered 5 by over 0.1 eV. In a small cell, VASP's HSE06 repeated 172 sums of the two relaxation energies to 0.3% of their mean in the wider gaps, and to 0.5% in the narrower. In one more it ended in another electronic state, and was 55% higher. A barrier that rests on an extended curve is rough. Searching 61 defects again, with three times the random moves, found a lower state at 7 of their 183 stable charges (4%).", "definitions": "Q is the mass-weighted distance along the straight line from the higher charge's minimum (x = 0) to the lower's (x = 1). A charge's relaxation energy is its energy at the other's structure above its own minimum. Its phonon energy is from the cell's curvature along Q about that minimum, and its Huang–Rhys factor counts the phonons in its relaxation. A barrier on the curves is the least classical energy at which the two states meet, with the carrier at its band's edge. Tunnelling or a crossing off the line can make a real activation energy far lower, and a repulsive centre's field adds to it. Marcus's is (released − λ)²/4λ, for the mean relaxation energy λ, where the two are within twofold. A capture is inverted if it releases more than the final charge's relaxation energy. Light's energies are vertical ones, between the level and that band's edge. They're given where they lie in the gap and both charges keep the carrier on the defect, and don't show that it glows. A width is at half height, for a Gaussian. It takes one vibration along the line for all those in the cell, and so is narrower than they would give wherever soft and stiff ones both take part. A cross-section is for direct capture by many phonons alone, into one final structure, and is the coefficient over √(3kT/m), with the density-of-states mass. It leaves out capture through excited or hydrogen-like states, other vibrations, Auger capture and light, so a real one can be far larger. The carrier is taken to be in its band, though many oxides trap holes by themselves. A host's atom between the sites, with an empty site beside it, has sometimes just swung aside by about 1 Å, with its bonds whole. A small v is a vacancy.", "notes_with_values_in_HSE06_unless_they_name_another_method": ["In this host HSE06 traps a hole with no defect, about 0.35 eV from its band's edge. So a defect binds one only by as much as its level is deeper than that.", "Some of these results are doubtful; see the notes after them."], "band_gap_eV": {"HSE06": 5.62, "DD-r²SCAN": 6.33, "HISS": 6.49, "r²SCAN": 4.47}, "level_above_valence_band_eV": {"HSE06": 1.85, "DD-r²SCAN": 1.99, "HISS": 2.36, "r²SCAN": 0.84}, "distance_between_the_minima_u½Å": {"HSE06": 3.97, "DD-r²SCAN": 4.17, "HISS": 4.39, "r²SCAN": 4.03}, "longest_move_of_an_atom_Å": {"HSE06": 0.41, "DD-r²SCAN": 0.4, "HISS": 0.42, "r²SCAN": 0.41}, "part_of_each_relaxation_energy_from_ions_beyond_the_cell_eV": 0.29, "states": [{"charge": -2, "net_spin_μB": 0, "structure_in_HSE06": "One Sr lies 0.42 Å from a 7-fold site of Hf, with 8 O at 2.22 to 2.72 Å. One Sr lies on a 7-fold site of Hf, with 8 O at 2.34 to 3.05 Å. Those two atoms are 3.69 Å apart. Of the host's other atoms, these have drawn together: Hf–O from 3.55 to 2.83 Å and O–O from 2.54 to 1.46 Å.", "relaxation_energy_eV": {"HSE06": 2.41, "DD-r²SCAN": 2.49, "HISS": 3.21, "r²SCAN": 1.27}, "phonon_energy_meV": {"HSE06": 67, "DD-r²SCAN": 66, "HISS": 70, "r²SCAN": 60}, "Huang_Rhys_factor": {"HSE06": 35.0, "DD-r²SCAN": 37.0, "HISS": 45.0, "r²SCAN": 20.0}}, {"charge": -3, "net_spin_μB": 1, "structure_in_HSE06": "One Sr lies on a 7-fold site of Hf, with 8 O at 2.25 to 2.95 Å. One Sr lies on a 7-fold site of Hf, with 7 O at 2.29 to 2.46 Å. Those two atoms are 3.74 Å apart.", "relaxation_is_a_rough_one_from_an_extended_curve_in": "HSE06, DD-r²SCAN, HISS and r²SCAN", "relaxation_energy_eV": {"HSE06": 4.15, "DD-r²SCAN": 4.22, "HISS": 4.57, "r²SCAN": 3.74}, "phonon_energy_meV": {"HSE06": 35, "DD-r²SCAN": 33, "HISS": 33, "r²SCAN": 32}, "Huang_Rhys_factor": {"HSE06": 110.0, "DD-r²SCAN": 120.0, "HISS": 130.0, "r²SCAN": 110.0}}], "electron_capture": {"reaction": "Sr_Hf–Sr_Hf(-2) + e⁻ → Sr_Hf–Sr_Hf(-3)", "centre": "repulsive", "energy_released_eV": {"HSE06": 3.77, "DD-r²SCAN": 4.34, "HISS": 4.13, "r²SCAN": 3.63}, "barrier_rests_on_an_extended_curve_in": "HSE06, DD-r²SCAN, HISS and r²SCAN", "barrier_on_the_curves_eV": {"HSE06": 0.01, "DD-r²SCAN": "0.0 to 0.3, by where the extension begins", "HISS": 0.01, "r²SCAN": "0.0 to 0.4, by where the extension begins"}, "Marcus's_barrier_eV": {"HSE06": 0.02, "DD-r²SCAN": 0.07, "HISS": 0.0}, "no_cross_section": "No usable electron–phonon coupling was obtained."}, "hole_capture": {"reaction": "Sr_Hf–Sr_Hf(-3) + h⁺ → Sr_Hf–Sr_Hf(-2)", "centre": "attractive", "energy_released_eV": {"HSE06": 1.85, "DD-r²SCAN": 1.99, "HISS": 2.36, "r²SCAN": 0.84}, "barrier_on_the_curves_eV": {"DD-r²SCAN": 0.09}, "Marcus's_barrier_eV": {"HSE06": 0.16, "DD-r²SCAN": 0.14, "HISS": 0.15}, "no_cross_section": "No usable electron–phonon coupling was obtained."}, "agreement_between_methods": {"the_level_lies": {"in the gap's lower half": "HSE06, DD-r²SCAN, HISS and r²SCAN"}, "the_lower_barrier_on_the_curves_is": {"the electron's": "HSE06 and HISS"}, "the_electron's_capture_is": {"not inverted": "HSE06, HISS and r²SCAN", "inverted": "DD-r²SCAN"}, "the_hole's_capture_is": {"not inverted": "HSE06, DD-r²SCAN, HISS and r²SCAN"}, "range_of_λ_among_the_hybrids_as_percent_of_its_mean": 17}, "atoms_in_HSE06": {"orbital_that_takes_the_carrier": "By Löwdin's projections at x = 0.5 and one k-point, which can make like atoms differ, it has 47% on O3 (mostly p) and 38% on O9 (mostly p), and 2% on the half of the atoms that is furthest from the defect.", "bonds_and_near_distances_that_change_most_Å_from_-2_to_-3": ["O3–O9 1.459 → 2.203", "Zr1–O9 2.538 → 2.142", "O13–Sr1 2.721 → 2.948", "Hf1–O3 2.834 → 3.040", "O3–Sr2 2.493 → 2.288", "O5–Sr2 3.047 → 3.177"], "columns": "atom | place at x = 0, in Å from the defect's middle | move to x = 1, in Å | moments at x = 0 and 1, in μB | Bader charges likewise", "nearest_atoms": ["Sr1 | -1.41 -1.18 0.10 | 0.14 -0.06 -0.11 | 0.00 0.01 | 1.58 1.59", "Sr2 | 1.41 1.18 -0.10 | 0.06 0.12 0.02 | 0.00 0.04 | 1.61 1.60", "O1 | -2.01 0.68 -0.96 | -0.01 -0.02 0.01 | 0.00 0.00 | -1.37 -1.37", "O2 | -2.68 -2.50 1.36 | 0.04 0.04 -0.04 | 0.00 0.00 | -1.37 -1.37", "O3 | 0.69 -1.07 -0.89 | 0.15 0.32 0.01 | 0.00 0.64 | -0.73 -0.95", "O4 | 0.03 2.52 1.23 | -0.01 0.01 0.02 | 0.00 0.00 | -1.38 -1.38", "O5 | -0.39 -0.16 1.96 | -0.04 -0.04 0.02 | 0.00 0.00 | -1.36 -1.36", "O6 | 3.40 0.25 -1.00 | 0.06 0.05 0.04 | 0.00 0.01 | -1.37 -1.36", "O7 | 2.21 0.30 2.00 | -0.03 0.04 0.03 | 0.00 0.00 | -1.35 -1.35", "O8 | -2.82 -2.44 -1.43 | 0.00 -0.01 -0.01 | 0.00 0.00 | -1.38 -1.38", "O9 | 0.21 -2.38 -1.30 | -0.08 -0.37 -0.15 | 0.00 0.25 | -0.79 -1.24", "O10 | -0.14 2.50 -1.47 | -0.01 0.02 0.01 | 0.00 0.00 | -1.39 -1.39", "O11 | 2.84 2.79 1.22 | 0.02 0.04 0.03 | 0.00 0.01 | -1.38 -1.38", "O12 | 2.75 2.84 -1.45 | 0.02 0.04 0.00 | 0.00 0.00 | -1.39 -1.39", "O13 | -3.09 0.32 1.62 | -0.03 0.03 0.02 | 0.00 0.00 | -1.40 -1.39", "Zr1 | -1.50 -3.69 -2.65 | 0.08 0.03 0.03 | 0.00 0.02 | 2.71 2.73", "Hf1 | 1.62 -3.61 -0.04 | -0.06 0.01 -0.06 | 0.00 0.00 | 2.77 2.77"]}, "curves_in_HSE06": {"columns": "x | Q in u½Å | the cell's energy in eV above its own minimum, of Sr_Hf–Sr_Hf(-2) | of Sr_Hf–Sr_Hf(-3). Brackets mark a point that the curve leaves out, as one charge's electrons are changing their state there or before it, and a dash one that wasn't obtained.", "points": ["-0.43 | -1.70 | 2.666 | –", "-0.34 | -1.35 | 1.449 | –", "-0.24 | -0.95 | 0.627 | –", "-0.17 | -0.67 | 0.279 | (4.340)", "0.00 | 0.00 | 0.000 | (3.831)", "0.25 | 0.99 | 0.363 | 1.952", "0.50 | 1.98 | 1.074 | 0.724", "0.75 | 2.98 | 1.723 | 0.155", "1.00 | 3.97 | 2.120 | 0.000", "1.23 | 4.88 | 2.341 | 0.108", "1.55 | 6.14 | (2.719) | 0.575", "1.88 | 7.48 | – | 1.556", "2.10 | 8.33 | – | 2.636"]}, "host_crystal": {"primitive_cell_Å": ["0.0000 5.0511 0.0000", "-0.0077 0.0000 5.0781", "5.2654 0.0000 -0.0080"], "supercell_matrix": [[-2, 1, -1], [1, -2, -1], [-1, -2, 1]], "nearest_image_Å": 12.5, "means_over_directions_in_r²SCAN": {"optical_permittivity": 4.88, "static_permittivity": 23.6, "mean_longitudinal_optical_phonon_meV": 83}, "masses_of_one_band_and_valley_in_HSE06": {"electron": {"density_of_states": 1.8, "harmonic_mean": 1.8}, "hole": {"density_of_states": 2.5, "harmonic_mean": 1.7}}}, "notes_on_the_results": {"notes_with_values_in_HSE06_unless_they_name_another_method": ["At the other charge's structure Sr_Hf–Sr_Hf(-2) has a lower electronic state than the one whose values are given: by 0.64 eV in HSE06 (net spin 2 μB), 0.83 eV in DD-r²SCAN (net spin 2 μB), 1.10 eV in HISS (net spin 0 μB) and 0.40 eV in r²SCAN (net spin 2 μB).", "Sr_Hf–Sr_Hf(-3) is never the lowest charge (a negative U), by at least 0.16 eV: -2 and -4 are equal at 1.69 eV from the valence band's edge.", "In the search for starts this pair at -3 lay above its separated parts at every Fermi level, so there it isn't bound, and would last only while they can't move."]}, "run_times": ["HSE06 relaxation and search for lower electronic states in our DFT code, 3 runs (144 atoms): 29 to 42 s each on one H100.", "HSE06 in our DFT code: both charges' relaxations, the points of both curves, and the searches for lower electronic states (144 atoms): 253 s on one H100.", "HSE06 relaxation of the perfect supercell, and band edges in the primitive cell, in our DFT code (144 atoms): 24 s on one H200.", "HSE06 electron–phonon couplings with the band edges in our DFT code (144 atoms): 63 s on one H100.", "DD-r²SCAN in our DFT code: both charges' relaxations, the points of both curves, and the searches for lower electronic states (144 atoms): 407 s on one H100.", "DD-r²SCAN relaxation of the perfect supercell, and band edges in the primitive cell, in our DFT code (144 atoms): 24 s on one H200.", "HISS in our DFT code: both charges' relaxations, the points of both curves, and the searches for lower electronic states (144 atoms): 453 s on one H100.", "HISS relaxation of the perfect supercell, and band edges in the primitive cell, in our DFT code (144 atoms): 34 s on one H200.", "r²SCAN in our DFT code: both charges' relaxations, the points of both curves, and the searches for lower electronic states (144 atoms): 1,299 s on 32 vCPUs (AMD EPYC 9755).", "r²SCAN relaxation of the perfect supercell, and band edges in the primitive cell, in our DFT code (144 atoms): 17 s on 32 vCPUs (AMD EPYC)."]}